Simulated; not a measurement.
{"formula": "Na2ThF6", "space_group": "P321", "property": "Seebeck coefficient against doping and temperature", "of": {"carriers": "holes"}, "method": {"name": "Boltzmann equation at a constant relaxation time, on HSE06's bands with spin–orbit coupling, as our own script fitted them to its levels and r²SCAN's", "program": "The DFT code and BoltzTraP2 26.3.1", "known_error": "In our only tests with gaps over 1 eV in r²SCAN, on three oxides and TiCoSb, whose gaps reach 2.2 eV, it fell short of all 14 measured coefficients, typically by a third."}, "notes": ["BoltzTraP2 interpolated the bands from 71 k-points that symmetry leaves distinct, and misses further points near the edges by about 1 meV.", "Each mass is that of one parabolic band with as many holes and the same conductivity or Seebeck coefficient.", "The values without an axis are for grains of all orientations side by side.", "While one sign of carrier conducts, the coefficient depends on how the relaxation time changes with energy, and not on its length. The second set of values has scattering in proportion to the density of states, which in doped crystals missed measurements by more, nearly always falling short, and sometimes had the wrong sign.", "Doping only moves the Fermi level in the static crystal's bands, which is crude at 10²¹ per cm³. Phonon drag and polarons are left out, and whether the crystal can be so doped or so heated isn't calculated.", "The remaining notes are on the crystal's structure and ground state.", "The gap of a halide in r²SCAN is typically 25 to 35% too narrow, by our tests.", "With spin–orbit coupling a gap in r²SCAN is usually too narrow, so it needn't be nearer the real one than the gap without."], "caution": "Some of these results are doubtful; see the notes after them.", "values": {"net_doping_per_cm3": [1e+18, 1e+19, 1e+20, 1e+21], "seebeck_coefficient_microvolt_per_K": {"300 K": [755, 557, 358, 162], "600 K": [813, 614, 416, 218], "900 K": [845, 647, 449, 250]}, "seebeck_coefficient_with_scattering_by_density_of_states_microvolt_per_K": {"300 K": [736, 538, 340, 145], "600 K": [788, 590, 392, 192], "900 K": [820, 622, 424, 224]}, "seebeck_coefficient_by_axis_microvolt_per_K": {"a": {"300 K": [749, 551, 353, 157], "600 K": [808, 610, 412, 214], "900 K": [839, 641, 442, 244]}, "c": {"300 K": [769, 570, 372, 173], "600 K": [822, 624, 425, 227], "900 K": [857, 659, 460, 262]}}, "conductivity_over_relaxation_time_1e18_per_ohm_m_s": {"300 K": [0.0058, 0.058, 0.58, 5.5], "600 K": [0.0045, 0.045, 0.45, 4.3], "900 K": [0.0035, 0.035, 0.34, 3.3]}, "conductivity_over_relaxation_time_by_axis_1e18_per_ohm_m_s": {"a": {"300 K": [0.0061, 0.061, 0.6, 5.6], "600 K": [0.0045, 0.045, 0.45, 4.2], "900 K": [0.0034, 0.034, 0.34, 3.2]}, "c": {"300 K": [0.0053, 0.053, 0.53, 5.2], "600 K": [0.0045, 0.045, 0.45, 4.3], "900 K": [0.0036, 0.036, 0.36, 3.4]}}, "fermi_level_below_the_valence_band_top_eV": {"300 K": [-0.17, -0.11, -0.05, 0.02], "600 K": [-0.39, -0.27, -0.15, -0.03], "900 K": [-0.63, -0.46, -0.28, -0.09]}, "conductivity_mass_in_electron_masses": {"300 K": [4.9, 4.9, 4.9, 5.2], "600 K": [6.2, 6.2, 6.3, 6.6], "900 K": [8.2, 8.2, 8.2, 8.6]}, "seebeck_mass_in_electron_masses": {"300 K": [7.6, 7.6, 7.5, 6.8], "600 K": [5.9, 5.9, 5.9, 5.6], "900 K": [5.1, 5.1, 5.1, 4.9]}, "highest_power_factor_over_relaxation_time_1e10_W_per_m_K2_s": {"300 K": 14, "600 K": 20, "900 K": 21}, "doping_at_that_power_factor_per_cm3": {"300 K": 8e+20, "600 K": 1e+21, "900 K": 1e+21}, "seebeck_coefficient_at_that_power_factor_microvolt_per_K": {"300 K": 178, "600 K": 218, "900 K": 250}, "gap_of_these_bands_eV": 8.92}, "structure": {"cell": {"a": 5.946, "c": 3.838}, "sites": [["Na", "2d", "1/3", "2/3", 0.4111], ["Th", "1a", 0, 0, 0], ["F", "3e", 0.618, 0, 0], ["F", "3f", 0.2536, 0, 0.5]], "relaxed_in": "r²SCAN", "starting_structure": "a calculated one from the Materials Project"}, "ground_state": {"method": "r²SCAN", "program": "dft", "energy_above_hull_meV_per_atom": 0, "magnetic_order": "none"}, "notes_on_the_results": {"notes": ["The bands are r²SCAN's, corrected by a fit to HSE06's own levels at 46 k-points. Near the edges the fit misses a point that is left out of it by about 2 meV, on average.", "The bands have a gap of 8.92 eV, against a gap of 7.20 eV in r²SCAN with spin–orbit coupling. HSE06 places f bands only roughly, so these results would be unreliable if the narrow f bands of Th lay near a band edge, which this calculation doesn't tell.", "Within 0.3 eV of their top, the valence bands have maxima at L (one valley, in one spin–orbit branch), at L (3 valleys, in one spin–orbit branch), at Γ (one valley, 0.08 eV lower) and at Γ (one valley, 0.16 eV lower). Valleys with a barrier of under 15 meV between them count as one. Where the coupling parts the spins, a valley that is named for a point may lie beside it.", "The highest power factor is sought among the dopings of 10¹⁷ to 10²¹ per cm³ that give the coefficient the carriers' own sign, and leave the Fermi level within 0.5 eV of the gap. At 600 and 900 K it is still rising at one of those limits."]}, "run_times": {"this_property": ["r²SCAN+SOC single point with band energies, 3 runs (9 atoms, 96 k-points): from 7 s (bands at 24 k-points) to 12 s (bands at 54 k-points) on 16 vCPUs (AMD EPYC), summing to 30 s.", "r²SCAN+SOC single point with band energies (9 atoms, 96 k-points, bands at 12 k-points): 19 s on 4 vCPUs (AMD EPYC).", "Gaussian-process model of a hybrid's correction to the bands, 3 runs: 2 to 3 s each on 4 vCPUs (AMD EPYC), summing to 7 s.", "HSE06+SOC single point with band energies, 2 runs (9 atoms, 60 k-points, light settings): 84 s (bands at 15 k-points) and 2.0 min (bands at 19 k-points) on 16 vCPUs (AMD EPYC).", "BoltzTraP2, band interpolation and Boltzmann transport (9 atoms, 32 bands, 71 irreducible k-points): 15 s on 4 vCPUs (AMD EPYC).", "BoltzTraP2, band interpolation and search for valleys (9 atoms, 32 bands, 71 irreducible k-points): 3 s on 4 vCPUs (AMD EPYC).", "Together these used 65 vCPU-minutes."]}}